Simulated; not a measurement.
{"property": "adsorption energy", "adsorbate": "Cl", "adsorbate_name": "chlorine atom", "adsorbate_formula": "Cl", "surface": "a free monolayer of MoS₂", "series": ["Adsorption of single atoms on a free monolayer of MoS₂, changing the element", "Adsorption of Cl on layered materials, changing the material"], "definition": "The energy of the slab with one adsorbate, less those of the relaxed clean slab and the free adsorbate, so that a negative one means binding. It has no zero-point, thermal or spin–orbit term.", "method": "Plane-wave PAW DFT, with a dipole correction and Gaussian smearing of 0.01 eV, extrapolated to none. r²SCAN+rVV10 relaxed the slabs at a cutoff of 570 eV with a shifted 2×2 mesh. rev-vdW-DF2, RPBE-D3, HSE06-D3 and ωB97M-V are self-consistent single points on those structures, at 510 eV (570 for ωB97M-V). D3 is the dftd3 library's, with zero damping for RPBE and Becke–Johnson damping for HSE06. The free adsorbate is in a box, at Γ. The DFT code's cutoffs are the middle of a smooth edge, and its single points have its search for lower electronic states. Its runs with the adsorbate are spin-polarised, with the total moment held.", "slab": "The sheet has the bulk crystal's lattice, and one atom is held so that it can't drift. Its cell has 32 S and 16 Mo, and one adsorbate on one side, which is 0.72 per nm².", "search": "The learned potential PET-MAD with D3 and another learned potential proposed poses from 128 starts and 16 further moves. DFT took a few steps in 3 trials, and went on to relax 2. The search didn't look for reactions with the surface or for sites beneath it, which may lie lower. Starts were put in contact, so a barrier may lie between the gas and a structure here.", "known_errors": "Against 9 measured energies of hydrocarbons, N₂ and CO on graphite or graphene, r²SCAN+rVV10 passed our check. It missed them by 0.01 eV on average (3% of their mean), and changes between like cases by 0.02 eV (7%). The other methods' errors in the energies were 6% in rev-vdW-DF2 and 6% in RPBE-D3. None of those adsorbates had Cl, so this case counts as unchecked. In 76 adsorptions of molecules on silicon and, less often, its oxide and nitride, mostly weak ones, the mean differences from our values corrected to CCSD(T) were 8% (0.05 eV) for r²SCAN+rVV10, 10% for rev-vdW-DF2, 12% for ωB97M-V, 15% for RPBE-D3 and 17% for HSE06-D3. In 70 random cases, two searches that were at least as thorough as this one differed by over 0.05 eV in five (by up to 1.2 eV, or about 50%), and in a sixth only one of them found a minimum with the molecule whole. So a lower structure is missed in a few per cent or more. In 25 cases, 1.3 to 2 times the area moved the energy by 0.02 eV on average (1%), and 0.19 at most. In 27 cases on nine crystalline faces, a slab half as thick again moved it by 0.01 eV on average (1%) and 0.08 at most, but on rutile TiO₂(110) the thickness moved it by up to 0.3 eV (12%).", "adsorption_energy_eV": {"r²SCAN+rVV10": -0.85, "rev-vdW-DF2": -0.98, "RPBE-D3": -0.86, "HSE06-D3": -0.8, "ωB97M-V": -0.46}, "agreement": "The 5 functionals agree on the sign. They span 0.52 eV, or 61% of r²SCAN+rVV10's value.", "the_same_from_half_of_Cl2_eV": {"r²SCAN+rVV10": 0.46, "rev-vdW-DF2": 0.44, "RPBE-D3": 0.43, "HSE06-D3": 0.51, "ωB97M-V": 0.79}, "in_r²SCAN+rVV10": {"geometry": {"about": "A bond here is a distance within 0.4 Å of the sum of two covalent radii, or 0.3 Å with H.", "binding": "It is bonded to 1 S of the surface.", "bonds_to_the_surface": {"adsorbate Cl to surface S (which had bonds to 3 Mo)": {"ang": [2.41], "bond_index_ICOBI": [0.42]}}, "height_of_its_lowest_Cl_over_the_outermost_S_ang": 2.36, "largest_move_in_the_slab_but_for_H_ang": {"S": 0.05}, "shortest_distance_to_its_periodic_images_ang": 12.69}, "parts_of_the_energy_eV": {"straining_the_slab": 0.02, "joining_the_two_in_those_shapes": -0.87}, "rVV10's_term_within_the_whole_eV": -0.12, "bader_charges_e": {"net_on_the_adsorbate's_atoms": -0.31, "at_its_closest_bonds_before_and_after": {"surface S (which had bonds to 3 Mo)": [-0.66, -0.49]}}, "shift_of_the_vacuum_level_on_adsorption_eV": 0.43, "moments_muB": {"free_adsorbate": 1.0, "clean_slab": 0.0, "slab_with_the_adsorbate": 1.0, "of_which_on_the_adsorbate_by_hirshfeld": 0.49, "largest_on_an_atom_of_the_slab": {"S": 0.21}}, "vibrations": {"about": "Harmonic and unscaled. The slab is fixed but for atoms bonded to the adsorbate (unless 6.5 or more times as heavy as their partner), so some modes are partly the slab's. The zero-point change is with all of it fixed. The adsorbed list has only modes with over 12% of their kinetic energy on the adsorbate. Modes against the surface are rough, and those under 100 cm⁻¹ aren't listed.", "adsorbed_per_cm": [147], "rougher_modes_mostly_of_the_slab's_atom_that_also_stretch_the_bond": [{"per_cm": 388, "largest_share_of_one_S–Cl_bond's_stretching": 0.72, "share_of_kinetic_energy_on_the_adsorbate": 0.04}], "change_of_zero_point_energy_on_adsorption_eV": 0.01}, "structure": {"about": "In Å, from the slab's nearest atom, with z along the outward normal.", "cell_ang": [[12.693, 0.0, 0.0], [-6.346, 10.992, 0.0], [0.0, 0.0, 20.0]], "adsorbate": ["Cl 0.00 0.00 2.41"], "nearest_atoms_of_the_slab": ["S 0.00 0.00 0.00", "S -1.59 -2.75 0.05", "S 1.59 -2.75 0.05", "S -3.18 0.00 0.05", "S 3.18 0.00 0.05", "S -1.59 2.75 0.05", "S 1.59 2.75 0.05", "Mo 0.00 -1.84 -1.51", "Mo -1.59 0.92 -1.51", "Mo 1.59 0.92 -1.51"]}}, "orbital_levels_from_the_vacuum_eV": {"about": "A thin slab's edges differ from a thick crystal's, and may be those of either face. An empty level within 1.2 eV of the vacuum is left out.", "r²SCAN+rVV10": {"clean_slab_over_the_whole_zone": {"highest_filled": -6.16, "lowest_empty": -4.4}, "free_adsorbate": {"highest_filled": -8.41, "lowest_empty": -7.13}, "clean_slab_on_the_mesh": {"highest_filled": -6.19, "lowest_empty": -4.34}, "with_the_adsorbate_on_the_mesh": {"highest_filled": -6.3, "lowest_empty": -5.49, "shares_of_those_on_the_adsorbate": [0.27, 0.39]}}, "HSE06": {"clean_slab_over_the_whole_zone": {"highest_filled": -6.38, "lowest_empty": -4.23}, "free_adsorbate": {"highest_filled": -9.18, "lowest_empty": -6.64}, "clean_slab_on_the_mesh": {"highest_filled": -6.44, "lowest_empty": -4.16}, "with_the_adsorbate_on_the_mesh": {"highest_filled": -6.61, "lowest_empty": -5.2, "shares_of_those_on_the_adsorbate": [0.19, 0.4]}}}, "runs_below": "They are those on the slab with its adsorbate, and any that ran out of memory. The references' had like inputs, and are left out with their warnings. The first steps were stopped after six on purpose, which the DFT code can call a failure.", "run_times": ["relaxations with a learned potential, and not DFT, 2 runs (49 atoms): 1 to 4 s each on one shared H100.", "anneals by molecular dynamics, and relaxations with a learned potential, and not DFT (49 atoms): 22 s on one shared H100.", "search for poses with the learned potential PET-MAD-S 1.6.0 and D3 (49 atoms): 102 s on 16 vCPUs (AMD EPYC).", "r²SCAN+rVV10 first steps from several poses in the DFT code (49 atoms): 365 s on 8 vCPUs (AMD EPYC).", "r²SCAN+rVV10 relaxation (49 atoms): 120 s on 8 vCPUs (AMD EPYC).", "r²SCAN+rVV10 forces at displaced structures, for vibrations, in the DFT code, 2 runs (49 atoms): 756 to 763 s each on 8 vCPUs (AMD EPYC).", "r²SCAN+rVV10 single point (49 atoms): 238 s on 8 vCPUs (AMD EPYC).", "rev-vdW-DF2 and RPBE single points (49 atoms): 153 s on 8 vCPUs (AMD EPYC).", "HSE06 single point (49 atoms): 28 s on one H100.", "ωB97M-V single point (49 atoms): 66 s on one H200."]}